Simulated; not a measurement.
{"formula": "Y2Ga12Al", "space_group": "P4/nbm", "property": "electric field gradients and quadrupole couplings", "method": {"name": "r²SCAN", "program": "dft", "known_error": "In our tests on 74 crystals, 83 quadrupole couplings of various elements lay typically 10% from the measured ones, and within 25% four times in five, though small ones can be far off."}, "notes": ["The gradients are for atoms at rest. Vzz is the tensor's principal value of largest size. A coupling is the size of eQVzz/h, for the isotope's tabulated quadrupole moment Q (Stone, IAEA, INDC(NDS)-0833, 2021). A site's number counts its element's sites in the structure's order."], "caution": "Some of these results are doubtful; see the notes after them.", "structure": {"origin_choice": 2, "cell": {"a": 5.821, "c": 16.803}, "sites": [["Y", "4h", 0.75, 0.25, 0.275], ["Ga", "4g", 0.25, 0.25, 0.2015], ["Ga", "4g", 0.25, 0.25, 0.3469], ["Ga", "8m", 0.0008, 0.9992, 0.1052], ["Ga", "8m", 0.0692, 0.9308, 0.5666], ["Al", "2c", 0.75, 0.25, 0]], "relaxed_in": "r²SCAN", "starting_structure": "a calculated one from the Alexandria database"}, "values": {"sites": {"Y": {"Vzz_1e21_V_per_m2": 2.16, "asymmetry": 0.71}, "Ga1": {"Vzz_1e21_V_per_m2": 0.34, "asymmetry": 0.0, "isotope": "69Ga", "quadrupole_coupling_size_MHz": 1.43, "highest_NQR_line_MHz": 0.713}, "Ga2": {"Vzz_1e21_V_per_m2": 0.86, "asymmetry": 0.0, "isotope": "69Ga", "quadrupole_coupling_size_MHz": 3.56, "highest_NQR_line_MHz": 1.78}, "Ga3": {"Vzz_1e21_V_per_m2": -3.47, "asymmetry": 0.44, "isotope": "69Ga", "quadrupole_coupling_size_MHz": 14.4, "highest_NQR_line_MHz": 7.41}, "Ga4": {"Vzz_1e21_V_per_m2": -8.63, "asymmetry": 0.63, "isotope": "69Ga", "quadrupole_coupling_size_MHz": 35.7, "highest_NQR_line_MHz": 19.0}, "Al": {"Vzz_1e21_V_per_m2": -0.76, "asymmetry": 0.0, "Vzz_axis": "along c", "isotope": "27Al", "quadrupole_coupling_size_MHz": 2.7, "highest_NQR_line_MHz": 0.809}}}, "ground_state": {"method": "r²SCAN", "program": "dft", "energy_above_hull_meV_per_atom": 49, "magnetic_order": "none"}, "notes_on_the_results": {"notes": ["At Al, a coarser mesh of k-points changes the gradient by 8%.", "By Löwdin's projections, Al's p orbital along the axis of Vzz holds 0.68 electrons, and the two across it 0.65 each on average. These counts move charge from anions to cations, so they compare only between sites with like neighbours, and to about 0.03 electron. In our tests an imbalance of under 0.2 electron followed the gradient poorly.", "At Y, Ga1, Ga2, Ga3 and Ga4, a coarser mesh of k-points may change the gradient by up to a quarter, or by 0.04 × 10²¹ V/m² where it is small."]}, "run_times": {"this_property": ["r²SCAN single point with electric field gradients, 2 runs (30 atoms): 16 s (100 k-points) and 24 s (243 k-points) on 16 vCPUs (Intel Xeon).", "r²SCAN single point (30 atoms, 144 k-points): 23 s on 16 vCPUs (AMD EPYC).", "Together these used 17 vCPU-minutes."]}}